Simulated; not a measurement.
{"formula": "C18H17NO3S", "space_group": "P-1", "property": "refractive index and optical absorption", "method": {"name": "r²SCAN+rVV10 by independent particles, moved to HSE06's gap, without excitons, local fields, phonons or spin–orbit coupling", "program": "dft", "known_error": "In our tests on three crystals of molecules or rare-gas atoms the refractive index was 6 to 9% too high, partly because their relaxed cells are denser than the measured ones."}, "notes": ["Local fields, which are strong in a molecule or a molecular ion, would lower the index most along its bonds, and can halve the birefringence, though they hardly changed a carbonate's.", "The onsets rest on HSE06's gap, which is too narrow in such crystals, and leave out excitons, which lower a real edge and so take back much of that error, or reverse it. In our two tests, that gap lay 0.3 and 0.4 eV above the measured edge of absorption.", "Coordinates of k are in the reciprocal axes of the conventional cell.", "The remaining notes are on the crystal's structure and ground state.", "In a crystal of molecules, the gap in r²SCAN+rVV10 was typically 35 to 45% narrower than by G₀W₀ in our tests."], "structure": {"cell": {"a": 6.876, "b": 10.578, "c": 10.65, "alpha": 91.03, "beta": 99.9, "gamma": 107.06}, "sites": [["C", "2i", 0.008, 0.2199, 0.2094], ["C", "2i", 0.0428, 0.3703, 0.3927], ["C", "2i", 0.0304, 0.8703, 0.357], ["C", "2i", 0.0823, 0.7146, 0.1605], ["C", "2i", 0.0723, 0.7429, 0.6874], ["C", "2i", 0.1017, 0.3209, 0.7945], ["C", "2i", 0.1298, 0.2418, 0.6948], ["C", "2i", 0.2004, 0.3031, 0.1899], ["C", "2i", 0.2345, 0.4478, 0.3741], ["C", "2i", 0.2134, 0.9068, 0.3096], ["C", "2i", 0.2384, 0.5216, 0.926], ["C", "2i", 0.2403, 0.0073, 0.8963], ["C", "2i", 0.2428, 0.8316, 0.2091], ["C", "2i", 0.3129, 0.4143, 0.2704], ["C", "2i", 0.3504, 0.2018, 0.5613], ["C", "2i", 0.4299, 0.0156, 0.846], ["C", "2i", 0.4322, 0.8635, 0.1574], ["C", "2i", 0.4588, 0.8885, 0.8055], ["H", "2i", 0.0265, 0.0993, 0.0654], ["H", "2i", 0.0151, 0.9288, 0.4369], ["H", "2i", 0.0234, 0.605, 0.5283], ["H", "2i", 0.1034, 0.6538, 0.0843], ["H", "2i", 0.1147, 0.5617, 0.8825], ["H", "2i", 0.2041, 0.4777, 1.015], ["H", "2i", 0.2609, 0.2762, 0.1091], ["H", "2i", 0.2483, 0.1995, 0.4698], ["H", "2i", 0.3213, 0.5333, 0.4392], ["H", "2i", 0.3302, 0.1011, 0.5916], ["H", "2i", 0.3375, 0.9908, 0.3579], ["H", "2i", 0.3853, 0.6005, 0.9472], ["H", "2i", 0.3804, 0.1006, 0.1981], ["H", "2i", 0.4092, 0.8121, 0.8705], ["H", "2i", 0.4608, 0.4752, 0.2524], ["H", "2i", 0.47, 0.7799, 0.1183], ["H", "2i", 0.5102, 0.2465, 0.5516], ["O", "2i", 0.226, 0.0997, 0.9639], ["O", "2i", 0.2666, 0.4281, 0.8391], ["O", "2i", 0.3135, 0.2839, 0.6565], ["N", "2i", 0.0758, 0.8927, 0.8772], ["S", "2i", 0.3102, 0.8277, 0.647]], "relaxed_in": "r²SCAN+rVV10", "starting_structure": "a measured one from the Crystallography Open Database"}, "values": {"refractive_index_at_long_wavelengths": 1.91, "electronic_permittivity": 3.66, "refractive_index_at_589_nm": 2.04, "refractive_index_at_589_nm_by_polarisation": {"at 46° from b": 1.58, "at 39° from c": 2.06, "at 39° from a": 2.4}, "birefringence_at_long_wavelengths": 0.617, "birefringence_at_589_nm": 0.816, "abbe_number": 7.1, "onset_of_direct_absorption_at_1_per_μm_eV": 3.03, "onset_above_band_gap_eV": 0.06, "onset_of_direct_absorption_at_10_per_μm_eV": 3.07, "direct_absorption_at_589_nm_per_μm": 0, "efficiency_of_an_ideal_solar_cell_0.5_μm_thick_by_direct_absorption_percent": 4.2}, "ground_state": {"method": "r²SCAN+rVV10", "program": "dft", "energy_above_hull_meV_per_atom": 216, "magnetic_order": "none"}, "notes_on_the_results": {"notes": ["Every transition is moved up by 0.71 eV, which makes the least direct gap 3.02 eV, as in HSE06. The band gap in HSE06 is 2.97 eV, and without phonons nothing is absorbed between the two.", "The transition across r²SCAN+rVV10's least direct gap, at the zone-boundary point k = (0, 0.5, 0), is forbidden or nearly so: its Kane energy 2|p|²/m is under 0.01 eV. The first transition at that point whose mean Kane energy is 1 eV or more lies 0.41 eV higher. But absorption is strong just above that gap, so the transition across the least direct gap doesn't describe the edge.", "Some polarisation reaches 1 per μm at 3.02 eV, and at 3.23 eV all of them do, a spread of 0.21 eV. The first polarisation lies at 40° from a and the last at 25° from b, 88° apart.", "Up to 10 eV, the mean ε₂, smoothed by 0.1 eV, has peaks of 4.5 at 3.2 eV, 2.8 at 4.3 eV, 3.0 at 5.5 eV and 2.0 at 6.7 eV.", "Sunlight (AM1.5G) offers 2.0 mA/cm² above the band gap of 2.97 eV, of which a film 500 nm thick on a mirror, with no reflection at its front, absorbs 1.7. With only the radiative loss of a perfect absorber with that gap, a film's efficiency would be 4.2%.", "The remaining notes are on the crystal's structure and ground state.", "Its volume ends 6% smaller than in the measured structure from which it began. The calculation leaves out thermal and zero-point expansion."]}, "run_times": {"this_property": ["HSE06 single point with band energies (80 atoms, 12 k-points, bands at 5 k-points): 58 s on 32 vCPUs (Intel Xeon).", "r²SCAN+rVV10 single point with independent-particle optics (80 atoms, 24 k-points, 12-point k-mesh for the optics, 301 bands, k·p interpolation between the k-points): 64 s on 16 vCPUs (Intel Xeon).", "r²SCAN+rVV10 single point with independent-particle optics (80 atoms, 24 k-points, 1 k-point for the optics, 102 empty bands): 60 s on 16 vCPUs (Intel Xeon).", "Together these used 64 vCPU-minutes."]}}